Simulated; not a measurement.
{"formula": "Pd4CuGa", "space_group": "Cmmm", "property": "optical response and colour of a metal", "method": {"name": "r²SCAN", "program": "dft", "known_error": "In our tests on 21 metals, its reflectance near 633 nm missed the measured one by 4 percentage points in the median, but by 19 to 28 in copper, TiN and AuAl₂, and in an earlier test by 38 in VN."}, "notes": ["The spectrum is that of independent particles, without local fields or spin–orbit coupling. The free electrons' damping isn't calculated, but taken as 0.1 eV. The transitions between bands are smeared by 0.1 eV, and their lifetimes, which would smooth peaks and dips, are left out.", "A reflectance is a flat surface's at normal incidence, and the colour is that of its mirror reflection in daylight. They and ε are means over polarisations. The film is free-standing and has that mean ε, and the sunlight is AM1.5G. The sphere is far smaller than the wavelength, and a value for a range is a mean over photon energy.", "The lowest plasmon is taken as the first energy at which ε₁ rises through zero with an ε₂ under 2, or under 5 if that zero is sharp."], "structure": {"cell": {"a": 4.076, "b": 10.214, "c": 4.065}, "sites": [["Pd", "4i", 0, 0.3455, 0], ["Pd", "4j", 0, 0.1545, 0.5], ["Cu", "2a", 0, 0, 0], ["Ga", "2c", 0.5, 0, 0.5]], "relaxed_in": "r²SCAN", "starting_structure": "a calculated one from the Open Quantum Materials Database"}, "values": {"unscreened_plasma_energy_of_free_electrons_eV": 5.66, "least_unscreened_plasma_energy_over_polarisations_eV": 4.92, "polarisation_of_plasmon_and_onset": "along a", "lowest_plasmon_eV": null, "interband_onset_eV": null, "reflectance_percent": {"450 nm": 52, "550 nm": 58, "633 nm": 64, "650 nm": 65}, "permittivity_at_633_nm": {"ε1": -9.2, "ε2": 15}, "interband_ε2": {"0.5 eV": 59, "0.75 eV": 35, "1 eV": 33, "1.25 eV": 27, "1.5 eV": 22, "2 eV": 14, "3 eV": 9.8, "5 eV": 5.5}, "plasmonic_quality_−ε1/ε2_at_633_nm": 0.6, "colour_CIELAB": {"L*": 81, "a*": 2, "b*": 6, "C*": 6}, "sunlight_absorbed_by_an_opaque_piece_percent": 34, "daylight_through_a_10_nm_film_percent": 30, "width_of_hyperbolic_range_eV": 0.0, "absorption_of_a_small_sphere_in_water_um2_per_um3": {"400 to 700 nm": 21, "700 to 1350 nm": 4.7}, "mean_interband_ε2_from_800_to_2500_nm": 32}, "ground_state": {"method": "r²SCAN", "program": "dft", "energy_above_hull_meV_per_atom": 0, "magnetic_order": "none"}, "notes_on_the_results": {"notes": ["The free electrons' plasma energy is 5.66 eV (6.3 along a, 5.7 along b and 4.9 along c). The plasmon is given for light polarised along a, where the crystal conducts best. That polarisation's ε₁ first rises through zero at 4.91 eV, but with an ε₂ of 5.2 that is too damped to count as a plasmon. That polarisation has no plasmon up to 24 eV.", "For light polarised along a, the ε₂ of the transitions between bands is already over 1 at 0.3 eV, the lowest energy that is looked at, so no onset is given.", "At 633 nm, depending on the polarisation, it reflects 63% along a, 65% along b and 63% along c, a contrast of 3 points by the unrounded values.", "The absorption of a small sphere of it in water has no strong, clear peak between 0.5 and 5 eV, but rises to 69 μm² per μm³ by 5 eV. The sphere's plasmon needs ε₁ near −3.5 and a small ε₂.", "From 6.27 eV to 7.13 eV, ε₁ is negative for one polarisation and positive for another, and that is the widest of several such stretches. But to count as hyperbolic it has to be larger in size than ε₂ in both, and no such range is 0.05 eV wide. Within that stretch it comes nearest at 6.62 eV, where ε is −0.15 + 4.2i along a, 0.15 + 4.1i along b and −0.13 + 3.9i along c."]}, "run_times": {"this_property": ["r²SCAN single point with independent-particle optics (6 atoms, 864 k-points, 47 empty bands): 27 min on 4 vCPUs (AMD EPYC)."]}}